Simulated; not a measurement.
{"formula": "WNi2Rh", "space_group": "Pmmn", "property": "plasma frequency and Fermi velocity", "method": {"name": "r²SCAN", "program": "The DFT code and BoltzTraP2 26.3.1", "known_error": "In our tests on 28 metals, its plasma frequencies missed the measured ones by 13% in the median and were mostly too high, most of all in the magnets Fe and FeSn, at 1.7 and 2.6 times the measured."}, "notes": ["BoltzTraP2 interpolated the bands from 840 irreducible k-points. The sums over the Fermi surface are at 300 K, without spin–orbit coupling. The plasma frequency is Drude's, unscreened. All electrons are taken to have one mean free path λ, which isn't calculated. Correlations that make electrons heavier are left out."], "caution": "The crystal's structure or ground state is in some doubt; see the notes after the results.", "structure": {"origin_choice": 2, "cell": {"a": 4.258, "b": 5.172, "c": 4.531}, "sites": [["W", "2a", 0.25, 0.25, 0.1651], ["Ni", "4e", 0.25, 0.5004, 0.6543], ["Rh", "2b", 0.25, 0.75, 0.1637]], "relaxed_in": "r²SCAN", "starting_structure": "a calculated one from the Alexandria database"}, "values": {"plasma_frequency_eV": 3.43, "rms_fermi_velocity_1e5_m_per_s": 2.42, "resistivity_times_mean_free_path_1e-16_ohm_m2": 12.0, "lowest_plasma_frequency_eV": 2.77, "highest_plasma_frequency_eV": 4.11, "resistivity_times_mean_free_path_along_best_axis_1e-16_ohm_m2": 8.88, "resistivity_times_mean_free_path_along_worst_axis_1e-16_ohm_m2": 18.8}, "ground_state": {"method": "r²SCAN", "program": "dft", "energy_above_hull_meV_per_atom": 41, "magnetic_order": "none"}, "notes_on_the_results": {"notes": ["The plasma frequency is 4.11 eV along b, 3.27 along a and 2.77 along c, with a root mean square of 3.43. On their own k-mesh, these sums have 0.96 states per eV and atom at the Fermi level.", "The resistivity times λ is 8.88 × 10⁻¹⁶ Ω m² along b, 11.9 along a and 18.8 along c, with a harmonic mean of 12.0.", "The remaining notes are on the crystal's structure and ground state.", "The crystal lies 41 meV per atom above another structure of this formula, one built by analogy with a form of WNi₂Ir, in space group Pnma."]}, "run_times": {"this_property": ["r²SCAN single point with band energies (8 atoms, 480 k-points, bands at 140 k-points): 28 s on 4 vCPUs (Intel Xeon).", "r²SCAN single point with band energies, 4 runs (8 atoms, 480 k-points): from 11 s (bands at 330 k-points) to 24 s (bands at 320 k-points) on 16 vCPUs (Intel Xeon), summing to 62 s.", "BoltzTraP2, band interpolation and Boltzmann transport, 3 runs (8 atoms, 6 bands): from 5 s (140 irreducible k-points) to 6 s (840 irreducible k-points) on 4 vCPUs (AMD EPYC), summing to 17 s.", "Together these used 20 vCPU-minutes."]}}